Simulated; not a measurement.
{"formula": "Cd5ZnO6", "space_group": "C2/m", "property": "Seebeck coefficient against doping and temperature", "of": {"carriers": "holes"}, "method": {"name": "Boltzmann equation at a constant relaxation time, on HSE06's bands with spin–orbit coupling, as our own script fitted them to its levels and r²SCAN's", "program": "The DFT code and BoltzTraP2 26.3.1", "known_error": "In our tests on 16 doped crystals with gaps under 1 eV in r²SCAN, it missed 66 measured coefficients by 20 μV/K in the median, and nine in ten by under 70."}, "notes": ["BoltzTraP2 interpolated the bands from 614 k-points that symmetry leaves distinct, and misses further points near the edges by about 3 meV.", "Each mass is that of one parabolic band with as many holes and the same conductivity or Seebeck coefficient. Those are of the holes alone, and count the undoped crystal's own among them.", "The values without an axis are for grains of all orientations side by side. In so low a symmetry the axes are the conductivity's principal ones, which are found anew at each doping and temperature.", "While one sign of carrier conducts, the coefficient depends on how the relaxation time changes with energy, and not on its length. The second set of values has scattering in proportion to the density of states, which in doped crystals missed measurements by more, nearly always falling short, and sometimes had the wrong sign.", "Doping only moves the Fermi level in the static crystal's bands, which is crude at 10²¹ per cm³. Phonon drag and polarons are left out, and whether the crystal can be so doped or so heated isn't calculated.", "The remaining notes are on the crystal's structure and ground state.", "The gap of an oxide of Zn, Cd, In or tetravalent Sn in r²SCAN is often half the real one."], "caution": "Some of these results are doubtful; see the notes after them.", "structure": {"cell": {"a": 5.679, "b": 9.861, "c": 5.672, "beta": 109.41}, "sites": [["Cd", "2a", 0, 0, 0], ["Cd", "4g", 0, 0.334, 0], ["Cd", "4h", 0, 0.1668, 0.5], ["Zn", "2d", 0, 0.5, 0.5], ["O", "4i", 0.2675, 0, 0.7306], ["O", "8j", 0.2413, 0.3411, 0.7446]], "relaxed_in": "r²SCAN", "starting_structure": "a calculated one from the Alexandria database"}, "values": {"net_doping_per_cm3": [1e+18, 1e+19, 1e+20, 1e+21], "seebeck_coefficient_microvolt_per_K": {"300 K": [736, 538, 344, 166], "600 K": [821, 623, 425, 230], "900 K": [537, 656, 462, 265]}, "seebeck_coefficient_with_scattering_by_density_of_states_microvolt_per_K": {"300 K": [610, 413, 230, 111], "600 K": [723, 564, 369, 194], "900 K": [-618, 96, 424, 242]}, "seebeck_coefficient_by_axis_microvolt_per_K": {"best conducting": {"300 K": [726, 528, 334, 160], "600 K": [820, 622, 424, 231], "900 K": [603, 660, 465, 268]}, "second": {"300 K": [750, 552, 357, 174], "600 K": [824, 626, 428, 231], "900 K": [548, 655, 460, 262]}, "third": {"300 K": [737, 539, 345, 167], "600 K": [817, 619, 421, 226], "900 K": [407, 653, 461, 264]}}, "conductivity_over_relaxation_time_1e18_per_ohm_m_s": {"300 K": [0.025, 0.25, 2.5, 24], "600 K": [0.022, 0.22, 2.2, 21], "900 K": [0.026, 0.2, 2.0, 19]}, "conductivity_over_relaxation_time_by_axis_1e18_per_ohm_m_s": {"best conducting": {"300 K": [0.034, 0.34, 3.4, 31], "600 K": [0.029, 0.29, 2.8, 27], "900 K": [0.032, 0.26, 2.6, 26]}, "second": {"300 K": [0.025, 0.25, 2.5, 25], "600 K": [0.023, 0.23, 2.3, 23], "900 K": [0.027, 0.21, 2.1, 20]}, "third": {"300 K": [0.016, 0.16, 1.6, 16], "600 K": [0.014, 0.14, 1.4, 14], "900 K": [0.019, 0.13, 1.3, 12]}}, "undoped_seebeck_coefficient_microvolt_per_K": {"600 K": -574, "900 K": -367}, "undoped_seebeck_coefficient_with_scattering_by_density_of_states_microvolt_per_K": {"600 K": -789, "900 K": -501}, "undoped_seebeck_coefficient_by_axis_microvolt_per_K": {"best conducting": {"600 K": -506, "900 K": -317}, "second": {"600 K": -561, "900 K": -358}, "third": {"600 K": -661, "900 K": -430}}, "undoped_conductivity_over_relaxation_time_1e18_per_ohm_m_s": {"600 K": 0.00063, "900 K": 0.032}, "undoped_conductivity_over_relaxation_time_by_axis_1e18_per_ohm_m_s": {"best conducting": {"600 K": 0.00066, "900 K": 0.033}, "second": {"600 K": 0.00064, "900 K": 0.032}, "third": {"600 K": 0.00061, "900 K": 0.031}}, "undoped_carriers_of_each_sign_per_cm3": {"600 K": 3700000000000000.0, "900 K": 1.9e+17}, "fermi_level_below_the_valence_band_top_eV": {"300 K": [-0.14, -0.08, -0.02, 0.06], "600 K": [-0.35, -0.23, -0.11, 0.02], "900 K": [-0.58, -0.41, -0.23, -0.04]}, "conductivity_mass_in_electron_masses": {"300 K": [1.1, 1.1, 1.1, 1.2], "600 K": [1.3, 1.3, 1.3, 1.3], "900 K": [1.4, 1.4, 1.4, 1.4]}, "seebeck_mass_in_electron_masses": {"300 K": [6.6, 6.6, 6.7, 7.1], "600 K": [6.3, 6.3, 6.3, 6.2], "900 K": [5.7, 5.7, 5.7, 5.5]}, "highest_power_factor_over_relaxation_time_1e10_W_per_m_K2_s": {"300 K": 65, "600 K": 110, "900 K": 140}, "doping_at_that_power_factor_per_cm3": {"300 K": 1e+21, "600 K": 1e+21, "900 K": 1e+21}, "seebeck_coefficient_at_that_power_factor_microvolt_per_K": {"300 K": 166, "600 K": 230, "900 K": 265}, "gap_of_these_bands_eV": 1.02}, "ground_state": {"method": "r²SCAN", "program": "dft", "energy_above_hull_meV_per_atom": 43, "magnetic_order": "none"}, "notes_on_the_results": {"notes": ["The bands are r²SCAN's, corrected by a fit to HSE06's own levels at 40 k-points. Near the edges the fit misses a point that is left out of it by about 2 meV, on average.", "The bands have a gap of 1.02 eV, against a gap of 0.19 eV in r²SCAN with spin–orbit coupling.", "Within 0.3 eV of their top, the valence bands have maxima at a point near k = (0.45, 0, −0.61) (2 valleys), at the zone-boundary point k = (0.5, 0.5, −0.5) (2 valleys, 0.02 eV lower), at the zone-boundary point k = (0, 1, 0) (one valley, 0.02 eV lower), at Γ (one valley, 0.04 eV lower) and further off at other points. Here k is in the reciprocal axes of the conventional cell. Valleys with a barrier of under 15 meV between them count as one.", "The undoped crystal's own electrons and holes change the coefficient by 10 μV/K or more up to 10¹⁸ per cm³ at 900 K, and the second set's often at heavier doping and lower temperature too. Those values hang on the gap, and on giving electrons and holes the same relaxation time.", "The undoped values hang on the gap, and the coefficient above all on the assumption that electrons and holes have the same relaxation time. At 600 K they hold only for a perfect crystal, since a real one's defects can outnumber so few carriers. At 600 K the coefficient can be tens of μV/K off, since the sums count no state over 18 kT from the Fermi level. At 300 K the gap is too wide for the sums to give them.", "The highest power factor is sought among the dopings of 10¹⁷ to 10²¹ per cm³ that give the coefficient the carriers' own sign, and leave the Fermi level within 0.5 eV of the gap. At 300, 600 and 900 K it is still rising at one of those limits."]}, "run_times": {"this_property": ["r²SCAN+SOC single point with band energies, 10 runs (12 atoms, 5×5×5 k-mesh): from 13 s (bands at 5 k-points) to 30 s (bands at 102 k-points) on 16 vCPUs (AMD EPYC), summing to 3.9 min.", "Gaussian-process model of a hybrid's correction to the bands, 3 runs: 3 to 4 s each on 4 vCPUs (AMD EPYC), summing to 11 s.", "HSE06+SOC single point with band energies, 2 runs (12 atoms, 3×3×3 k-mesh, light settings): 59 s (bands at 12 k-points) and 73 s (bands at 18 k-points) on 16 vCPUs (AMD EPYC).", "BoltzTraP2, band interpolation and Boltzmann transport (12 atoms, 8 bands, 614 irreducible k-points): 10 s on 4 vCPUs (AMD EPYC).", "BoltzTraP2, band interpolation and search for valleys (12 atoms, 8 bands, 614 irreducible k-points): 8 s on 4 vCPUs (AMD EPYC).", "Together these used 99 vCPU-minutes."]}}